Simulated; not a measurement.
{"material": "amorphous SiO₂/largely crystalline HfO₂ with an oxide layer of 50% Al and 50% Bi", "family": "dipole layers between amorphous silica and largely crystalline hafnia", "design": {"dopant": "Bi", "codopant": "Al", "share": 50}, "added_cations_1e14_per_cm2": {"Al": 3.63, "Bi": 3.63}, "method": "Learned potentials made this structure. NEP89 quenched the two films, and PET-MAD relaxed them, and then, with every mass set to 25 u, melted the middle of the stack at 5000 K, held it at 3200 K for 4.5 ps, cooled it to 1400 K in 9 ps and then to 100 K, and relaxed it. r²SCAN in our DFT code at 500 eV (PAW, Γ point, dipole correction) then relaxed it for up to 12 steps, towards 0.12 eV/Å. Atoms tagged 0 stayed where the potentials put them, and those tagged 2 moved as one body. The undoped stacks' and crystalline oxides' values were calculated beforehand in our DFT code, with the same PAW files. A threshold shift is the vacuum step of a blank, which is the same stack with a layer of HfO₂, less this stack's.", "check_against_measurements": {"summary": "This method missed its check against measured shifts twice. At first, against the stack with no layer, only three of La, Al, Y, Mg and Sc had the right sign, where four were asked. The blank was brought in after that, and Ti, Ta, Sr and three lanthanides were tried, the last with Y standing in for them in the melt. Differences between layers were then 0.32 V off (root mean square), where 0.25 was allowed and predicting no change gives 0.44. Against the blank, ten of the 11 shifts were too negative, and two of the three measured as positive weren't reproduced. The most negative shift was about twice the largest reported for it, and for the four new elements with negative measured shifts, differences were no better than predicting none. So the check supports a large change's direction, and not its size. Most measured doses are unknown, and two values are inferred from abstracts. The other elements, and the gap, thickness and energy, are unchecked.", "properties": {"threshold shift": {"bar": "missed, with differences between layers 0.32 V off, where 0.25 was allowed and predicting no change gives 0.44, and two of three measured positive shifts not reproduced", "least_change_taken_as_resolved": "0.75 V"}}}, "limits": "There is no silicon channel, gate metal or fixed charge, and the layer was put at the interface by hand. The potentials have no explicit long-range electrostatics. PET-MAD's energies favour large dipoles more than r²SCAN's do, so it probably exaggerates differences between layers. The slab's free faces can set its gap. The melt's height is fixed by an assumed volume for each oxide, which the added thickness mostly repeats.", "zero_of_the_shifts": "The blank only adds HfO₂ to HfO₂, which should shift nothing, yet its vacuum step lies 0.26 ± 0.05 V from that of the stack with no layer, for an unknown cause. So the zero of these shifts is unsure by about that much, and those from the blank were mostly more negative than the measured ones.", "cells": 126, "threshold_shift_V": {"mean": -0.333, "standard_error": 0.073}, "added_thickness_angstrom": {"mean": 2.543, "standard_error": 0.019}, "slab_gap_r2SCAN_plus_HSE06_opening_eV": {"mean": 4.468, "standard_error": 0.04}, "energy_per_cation_from_crystalline_oxide_eV": {"mean": -0.092, "standard_error": 0.03}, "single_cells_shifts_V": [-0.68, -0.39, -0.86, 0.18, 0.06, -3.04, -0.01, -1.27, -0.96, -0.89, 0.16, -0.05, -0.22, -0.8, -0.22, -0.7, -1.06, 0.11, 0.41, 0.31, -1.33, -1.32, -0.09, 0.51, 0.44, 0.27, -1.02, -0.21, 0.06, 0.03, -0.1, -0.61, -1.47, -0.47, 0.49, -1.0, 0.3, -0.2, -0.04, -0.96, -0.11, 0.15, -0.98, 0.65, -0.6, 0.99, -1.15, 0.94, 0.46, 0.88, 0.09, -0.21, -0.57, 0.2, -0.4, -0.98, -1.07, -0.45, -0.23, -1.08, -1.49, 1.16, -1.12, -0.61, -0.18, 0.58, 0.78, -1.26, 0.52, -1.21, 0.43, 1.12, -1.27, 1.18, -0.1, 0.3, -0.57, -1.2, -1.21, -1.1, -0.42, -0.06, -1.09, -1.77, 0.99, 0.15, -0.79, 0.56, 0.21, -0.27, 0.68, -0.09, -0.0, 1.3, -2.87, -0.54, -0.93, -0.91, -1.55, -1.36, -0.88, -0.43, 0.04, -0.91, 1.25, 0.08, -0.88, -1.52, -2.09, -0.1, -0.15, -0.11, -0.57, -1.81, 0.29, -0.51, 0.04, 0.07, 0.32, 0.48, 1.04, 0.45, -0.96, -0.37, -0.86, 0.28], "report": "Means over 126 cells, each ± its standard error. Learned potentials melted, quenched and relaxed them, and r²SCAN relaxed their middles further.\nLeft out: 2 because the gap was under 0.2 eV.\nThreshold shift from the blank: −0.33 ± 0.07 V. Single cells scatter by 0.81 V, with quartiles of −0.95, −0.21 and +0.21 V.\nThat is a dipole of −0.12 ± 0.03 D for each added cation, counted positive where the hafnia's side is positive.\nFrom the stack with no layer, the shift would be −0.07 ± 0.08 V. The check against measurements didn't settle which zero is better.\nFormal ionic charges on the same atoms, with no electronic screening, would give −3.80 ± 0.39 V from the blank.\nIn 4 of the cells, HSE06 at fixed atoms moves the shift by −0.03 ± 0.03 V. That isn't included.\nMeasured with Al alone, in other stacks: +40 mV for each 10¹⁴/cm² (Suarez-Segovia et al., IEEE Electron Device Letters), and +0.12 V for 0.56 nm of its oxide (Zheng et al., IEEE Transactions on Electron Devices, 2022).\nNo measured shift was compared for Bi.\nAl: effective coordination number 4.2, with Al–O bonds of 1.79 Å. Of its oxygens, 30% also bind Si and 62% Hf. Its depths have a standard deviation of 1.9 Å.\nBi: effective coordination number 3.6, with Bi–O bonds of 2.19 Å. Of its oxygens, 35% also bind Si and 58% Hf. Its depths have a standard deviation of 1.7 Å.\nAgainst the stack with no layer, Si–O–Si bridges change by −1.1 ± 0.2 a cell, and oxygens on just one Si by +2.3 ± 0.4. Against the blank, whose HfO₂ itself opens about two bridges, they change by +0.9 ± 0.2 and −1.8 ± 0.4.\nThickness added to the stack with no layer: +2.54 ± 0.02 Å. The melt was held 2.51 Å taller, by an assumed 34.6 Å³ for each added cation with its oxygen, so this thickness mostly repeats an input.\nGap of the whole slab: 4.47 ± 0.04 eV, against 5.10 in the blank. It is r²SCAN's mean of 3.55 eV, plus the 0.92 eV that HSE06 adds in 4 of the cells.\nIn r²SCAN the highest filled state lies 91% on O, with 27% in the two unmelted outer layers. In r²SCAN the lowest empty state lies 43% on O, 40% on Bi, 13% on Hf, with 15% in the two unmelted outer layers. A state's shares are as our DFT code divides it among the atoms, and another division would give other shares.\nEnergy to take in a cation from Al₂O₃ (space group 167, relaxed in r²SCAN in VASP) and Bi₂O₃ (space group 14, relaxed in r²SCAN in VASP): −0.09 ± 0.03 eV. It includes what the fast quench leaves in the glass.\nr²SCAN's root mean square force on the melted atoms was 0.17 eV/Å before it relaxed them. The largest force left in a cell has a median of 0.10 eV/Å, and is at most 2.46.", "run_times": ["melt and quench of 2 cells with the learned potential PET-MAD, 64 runs (164 atoms): 3,528 to 5,524 s each on 4 vCPUs (AMD EPYC).", "r²SCAN relaxation in our DFT code, 128 runs (164 atoms): 132 to 892 s each on 16 vCPUs (AMD EPYC, Intel Xeon).", "HSE06 single point in our DFT code, 4 runs (164 atoms): 434 to 742 s each on 16 vCPUs (AMD EPYC, Intel Xeon)."]}